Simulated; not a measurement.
{"material": "amorphous Si₀.₉Zr₀.₁O₂ on 4H-SiC", "family": "amorphous insulators on GaN and silicon carbide", "design": {"channel": "4H-SiC", "host": "Si", "guest": "Zr", "share": 0.1, "nitrogen": 0}, "what": "band alignment of amorphous Si₀.₉Zr₀.₁O₂ on 4H-SiC(0001)", "method": "The line-up is the mean of 10 stacks in r²SCAN, and the insulator's edges are the median of 6 vibrating cells in dielectric-dependent PBE0. All were quenched with the learned potential PET-MAD. The channel's edges are HSE06's, with spin–orbit coupling. The code is our DFT code, but for the channel's lattice and spin–orbit shift and the permittivity, which are VASP's. The interfaces are abrupt, with no interlayer. A stack has a gap if r²SCAN gives it over 0.3 eV at its one k-point. The others are averaged in, and the barriers are unsound if they are the majority. The optical permittivity is from r²SCAN in VASP.", "check_against_measurements": {"summary": "Barriers for holes were compared with 18 photoemission values from three groups, mostly of simple oxides on GaN. A change of insulator within one group's values was 0.63 eV off, against 1.03 eV for predicting no change, but among the metal oxides alone it was hardly better than predicting no change. Barriers for electrons failed the same check (1.6 eV off, no better than no change), and oxynitrides, the interface's own dipole and the other properties are unchecked.", "properties": {"barrier for holes": {"bar": "missed, with an error in a change of 0.63 eV, where 0.5 was allowed and predicting no change gives 1.03", "least_change_taken_as_resolved": "0.65 eV"}}, "failed": {"barrier for electrons": "an error in a change of 1.63 eV, against a bar of 0.50 and 1.60 for predicting no change"}}, "known_limit": "Against 12 measured cases on GaN and SiC, ten of this method's conduction edges were within about 0.8 eV, as often high as low. MgO's was about 3 eV too low, and that of an oxide of Al and Ti 1.5 eV too high. So a change in the barrier for electrons between insulators was no better than predicting none.", "caveats": ["By our own rule, a cell is partly crystallised if its cations' strongest Bragg peak is over half a perfect crystal's. Glassy ones have 0.15 to 0.4 of it, and some lie between.", "The hybrid's gaps of these glasses can miss those of real films by about 2 eV either way. Silica's is 9.9 eV against a measured 8.9 (Afanas'ev and Stesmans, 2000), and MgO's barriers on GaN are 2.3 eV for holes and 0.1 for electrons, against a measured 1.2 and 2.8 (Supardan and colleagues, 2019)."], "against_photoemission": "This very pair wasn't compared. In the check's SiO₂ on 4H-SiC, the insulator's conduction edge over the channel's valence edge is 0.13 eV above one group's measured value, and the barrier for holes is 0.88 eV above one group's measured value. This design may miss by another amount.", "percent_of_stacks_with_a_gap": 100.0, "channel_gap_ev": 3.137, "values": {"electron_barrier_ev": 2.698, "hole_barrier_ev": 3.555, "insulator_gap_ev": 9.391, "density_g_cm3": 2.468, "optical_permittivity": 2.275}, "standard_errors_of_sampling": {"electron_barrier_ev": 0.156, "hole_barrier_ev": 0.148, "insulator_gap_ev": 0.097, "density_g_cm3": 0.035, "optical_permittivity": 0.019}, "partly_crystallised_but_counted_with_the_rest": {"stacks": "0 of 10", "cells_of_the_glass": "0 of 6"}, "definitions": "The barrier for holes is the channel's valence edge less the insulator's, and that for electrons is the insulator's conduction edge less the channel's. By our own rule, the glass's valence edge passes over one filled level for every 20 anions, which in oxides usually puts it 0.2 to 0.7 eV under the highest, and with nitrogen can put it further. Its conduction edge passes over up to as many empty levels that are spread over fewer than ten atoms.", "run_times": ["r²SCAN and HSE06 on the channel's crystal in our DFT code (8 atoms): 8 s on 16 vCPUs (Intel Xeon).", "melt, quench and vibrations of the glass with PET-MAD, 6 runs (114 atoms): 2,374 to 2,482 s each on 4 vCPUs (AMD EPYC).", "r²SCAN relaxation of the glass in our DFT code, 6 runs (114 atoms): 124 to 277 s each on 16 vCPUs (AMD EPYC, Intel Xeon).", "levels of the glass in our DFT code, once with HSE06 and twice with dielectric-dependent PBE0, 6 runs (114 atoms): 188 to 464 s each on 16 vCPUs (AMD EPYC, Intel Xeon).", "melt and quench of the insulator on the channel with PET-MAD, 10 runs (288 atoms): 868 to 1,802 s each on 16 vCPUs (AMD EPYC, Intel Xeon).", "r²SCAN relaxation of the stack in our DFT code, 10 runs (384 atoms): 182 to 245 s each on 16 vCPUs (AMD EPYC)."]}